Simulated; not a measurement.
{"property": "capture of carriers at a defect's level", "host": "polar orthorhombic HfO₂", "formula": "HfO2", "space_group": "Pca2_1", "defect": "a vacancy of Hf", "symbol": "v_Hf", "level": "(-1/-2)", "series": ["Capture at the levels of v_Hf in polar orthorhombic HfO₂", "Capture at the (-1/-2) level of v_Hf in polar orthorhombic HfO₂, alone and with a neighbouring defect", "Capture at the (-1/-2) level of defects on a site of Hf in polar orthorhombic HfO₂", "Capture at the (-1/-2) level of a vacancy on a cation's site, in several hosts"], "method": "Every value is calculated by DFT, and not measured, in our plane-wave PAW DFT code. Each is under its method's name: the screened hybrid HSE06; DD-r²SCAN, which is r²SCAN with a share of 1/ε∞ = 0.212 of unscreened exact exchange; the middle-range hybrid HISS; or plain r²SCAN, whose gap is too narrow. The cell has 144 sites, on r²SCAN's lattice, with one mean-value k-point and smooth cutoffs centred on 510 eV (HSE06 and HISS) and 540 eV (DD-r²SCAN and r²SCAN). Each charge's start came from a search of many sites, shapes and spins in r²SCAN and HSE06, on an earlier build. HSE06 relaxed those starts. To find two states that a downhill path joins, one charge's structure is then given the other charge and relaxed. Each method relaxed both states at those spins, and followed each along the line through the minima, with closed shells kept unpolarised. Lower electronic states were searched for at both minima's structures, and not at the other points. The points take a looser SCF tolerance than the default, which moved a test's energy by under 0.2 meV. Where the carrier leaves its orbital on the defect, the difference of the two curves is extended as a straight line. Levels have Kumagai and Oba's correction (Phys. Rev. B 89, 195205), and count from that method's own band edges. The ions beyond the cell are added, as a second vibration that a point charge displaces, to the relaxation energies, Huang–Rhys factors, light, barriers and cross-sections. Cross-sections follow Alkauskas, Yan and Van de Walle (Phys. Rev. B 90, 075202), on each method's anharmonic curves. All take HSE06's electron–phonon coupling with the bands within 26 meV of the edge, uncorrected for the cell's charge, and a point charge's Sommerfeld factor at HSE06's harmonic mean mass. That analysis is by our own code. There is no spin–orbit coupling, dispersion term, vibrational entropy or narrowing of the gap by vibrations.", "lab_check": {"result": "This kind missed most of the marks that were set before it was compared with measurements. Only its levels passed. The figures are HSE06's, mostly for Si, Ge and GaN, and no gate oxide or silicon nitride was checked.", "levels": "Passed in HSE06 and DD-r²SCAN, and missed in the other two. 55 of 57 were found, and missed by 0.13 eV on average (10% of the gap), and by up to 0.67. DD-r²SCAN's missed by 0.13, HISS's by 0.18 and r²SCAN's by 0.28. Differences within a host missed by 0.14 eV, which is 90% of their mean size, though those over 0.2 eV had the right sign in 93% of pairs. The only three in oxides (Ga₂O₃ and ZnO) were all about 0.4 eV too shallow (34 to 71% of their depth). HSE06's gaps of GaN and AlN are 8% too narrow, and the other hybrids' 5 to 16% too wide. Oxides' gaps may be further off.", "relaxation_energies": "Missed. 20 were too large by 0.17 eV on average (53% of the measured mean), as an offset and not a factor, and the other hybrids' were larger still. In GaN about 0.07 eV of that comes from how the measured ones are defined. Changes within a host were good to 28%, and those over 0.1 eV had the right sign in 96% of pairs. Ten phonon energies were 37% too low, largely as they leave out the ions beyond the cell.", "light": "Missed. All 16 energies were too low, by 0.45 eV on average (17%; DD-r²SCAN's missed by 12% and HISS's by 11%) and by up to 1.3 in ZnO, though changes over 0.2 eV within a host all had the right sign. Ten widths in GaN were within 11% on average, but their order was unreliable.", "cross_sections": "Missed badly. 30 of 44 got a value. The 16 that release under three times their relaxation energy were off by a median factor of 10, and by up to 10⁵. The other 14 were off by a median factor of about 6,000, and by up to 10¹⁰ or more, nearly all too low, as were all 7 at attractive centres.", "barriers": "Missed. The cross-sections' own had a value for only 11, which missed by 0.02 eV on average, or as much as their size. Of the 16 classical barriers on the curves, 8 were under 0.1 eV, and the rest were 0.12 to 2.3 eV. So a high barrier or a small cross-section here doesn't show that the real capture is slow."}, "known_error": "A random sample, of 69 levels of 25 defects, was repeated in HSE06 in a cell about twice as large, at one k-point. In gaps over 2 eV the levels moved by 0.3% of the gap on average, the relaxation energies by 1.5% of their mean and the barriers by 5% of theirs. In narrower gaps those were 1.3%, 7% and 27%, the last mostly in a few cases. Cross-sections typically moved under twofold, but at worst by over 10⁵ (in Ge). By the later, fuller set of those repeats, about one in nine distances between the minima, and one in seven Huang–Rhys factors, moved by 10% or more. Searching 26 crossings in all coordinates changed their barriers by about 20% of their mean, and lowered 5 by over 0.1 eV. In a small cell, VASP's HSE06 repeated 172 sums of the two relaxation energies to 0.3% of their mean in the wider gaps, and to 0.5% in the narrower. In one more it ended in another electronic state, and was 55% higher. A barrier that rests on an extended curve is rough. Searching 61 defects again, with three times the random moves, found a lower state at 7 of their 183 stable charges (4%).", "definitions": "Q is the mass-weighted distance along the straight line from the higher charge's minimum (x = 0) to the lower's (x = 1). A charge's relaxation energy is its energy at the other's structure above its own minimum. Its phonon energy is from the cell's curvature along Q about that minimum, and its Huang–Rhys factor counts the phonons in its relaxation. A barrier on the curves is the least classical energy at which the two states meet, with the carrier at its band's edge. Tunnelling or a crossing off the line can make a real activation energy far lower, and a repulsive centre's field adds to it. Marcus's is (released − λ)²/4λ, for the mean relaxation energy λ, where the two are within twofold. A capture is inverted if it releases more than the final charge's relaxation energy. Light's energies are vertical ones, between the level and that band's edge. They're given where they lie in the gap and both charges keep the carrier on the defect, and don't show that it glows. A width is at half height, for a Gaussian. It takes one vibration along the line for all those in the cell, and so is narrower than they would give wherever soft and stiff ones both take part. A cross-section is for direct capture by many phonons alone, into one final structure, and is the coefficient over √(3kT/m), with the density-of-states mass. It leaves out capture through excited or hydrogen-like states, other vibrations, Auger capture and light, so a real one can be far larger. The carrier is taken to be in its band, though many oxides trap holes by themselves. A host's atom between the sites, with an empty site beside it, has sometimes just swung aside by about 1 Å, with its bonds whole. A small v is a vacancy.", "notes_with_values_in_HSE06_unless_they_name_another_method": ["Some of these results are doubtful; see the notes after them."], "band_gap_eV": {"HSE06": 6.09, "DD-r²SCAN": 6.88, "HISS": 6.97, "r²SCAN": 4.94}, "level_above_valence_band_eV": {"HSE06": 1.89, "DD-r²SCAN": 2.27, "HISS": 2.42, "r²SCAN": 1.09}, "distance_between_the_minima_u½Å": {"HSE06": 2.98, "DD-r²SCAN": 3.0, "HISS": 2.96, "r²SCAN": 2.87}, "longest_move_of_an_atom_Å": {"HSE06": 0.24, "DD-r²SCAN": 0.24, "HISS": 0.23, "r²SCAN": 0.23}, "part_of_each_relaxation_energy_from_ions_beyond_the_cell_eV": 0.29, "states": [{"charge": -1, "net_spin_μB": 1, "structure_in_HSE06": "One O lies between the sites, with 1 O at 1.31 Å and 1 Hf at 2.40 Å. A 3-fold site of O is empty, 1.08 Å from the O. A 7-fold site of Hf is empty, 1.59 Å from the O. The two empty sites are 2.03 Å apart.", "relaxation_energy_eV": {"HSE06": 1.45, "DD-r²SCAN": 1.53, "HISS": 1.64, "r²SCAN": 0.93}, "phonon_energy_meV": {"HSE06": 35, "DD-r²SCAN": 35, "HISS": 36, "r²SCAN": 32}, "Huang_Rhys_factor": {"HSE06": 37.0, "DD-r²SCAN": 39.0, "HISS": 41.0, "r²SCAN": 23.0}}, {"charge": -2, "net_spin_μB": 0, "structure_in_HSE06": "A 7-fold site of Hf is empty. Of the host's other atoms, these have drawn together: O–O from 2.72 to 1.45 Å. Of the host's other atoms, these have drawn apart: O–Hf from 2.14 to 3.21 Å.", "relaxation_energy_eV": {"HSE06": 1.61, "DD-r²SCAN": 1.65, "HISS": 1.71, "r²SCAN": 1.46}, "phonon_energy_meV": {"HSE06": 37, "DD-r²SCAN": 37, "HISS": 39, "r²SCAN": 36}, "Huang_Rhys_factor": {"HSE06": 39.0, "DD-r²SCAN": 40.0, "HISS": 40.0, "r²SCAN": 36.0}}], "electron_capture": {"reaction": "v_Hf(-1) + e⁻ → v_Hf(-2)", "centre": "repulsive", "energy_released_eV": {"HSE06": 4.19, "DD-r²SCAN": 4.61, "HISS": 4.55, "r²SCAN": 3.84}, "Marcus's_barrier_eV": {"HSE06": 1.16, "DD-r²SCAN": 1.43, "HISS": 1.23, "r²SCAN": 1.47}, "emitted_light_eV": {"HSE06": 2.59, "DD-r²SCAN": 2.96, "HISS": 2.83, "r²SCAN": 2.39}, "its_width_at_0_K_eV": {"HSE06": 0.61, "DD-r²SCAN": 0.62, "HISS": 0.64, "r²SCAN": 0.59}, "absorbed_light_that_frees_the_carrier_eV": {"HSE06": 5.65, "DD-r²SCAN": 6.14, "HISS": 6.19, "r²SCAN": 4.78}, "direct_multiphonon_cross_section_at_300_K_cm²": {"HSE06": "under 1e-24", "DD-r²SCAN": "under 1e-24", "HISS": "under 1e-24", "r²SCAN": "under 1e-24"}, "in_HSE06": {"coupling_eV_per_u½Å": 0.022, "coupling_taken_at": "v_Hf(-1)", "Sommerfeld_factor_at_300_K": 0.011}}, "hole_capture": {"reaction": "v_Hf(-2) + h⁺ → v_Hf(-1)", "centre": "attractive", "energy_released_eV": {"HSE06": 1.89, "DD-r²SCAN": 2.27, "HISS": 2.42, "r²SCAN": 1.09}, "barrier_rests_on_an_extended_curve_in": "HSE06, DD-r²SCAN, HISS and r²SCAN", "barrier_on_the_curves_eV": {"HSE06": 0.03, "r²SCAN": 0.01}, "Marcus's_barrier_eV": {"HSE06": 0.02, "DD-r²SCAN": 0.07, "HISS": 0.08, "r²SCAN": 0.0}, "emitted_light_eV": {"HSE06": 0.44, "DD-r²SCAN": 0.74, "HISS": 0.78, "r²SCAN": 0.16}, "its_width_at_0_K_eV": {"DD-r²SCAN": 0.54, "HISS": 0.61}, "absorbed_light_that_frees_the_carrier_eV": {"HSE06": 3.5, "DD-r²SCAN": 3.92, "HISS": 4.13, "r²SCAN": 2.55}, "doubts_on_the_cross_section": "A value over 1.2e-14 cm² passes what s-wave scattering allows at 300 K, so it only shows that the capture is very fast.", "direct_multiphonon_cross_section_at_300_K_cm²": {"HSE06": 2.5e-13, "DD-r²SCAN": 2.4e-14, "HISS": 3.1e-14, "r²SCAN": 4.8e-13}, "its_range_among_the_hybrids_in_decades": 1.0, "in_HSE06": {"coupling_eV_per_u½Å": 0.028, "coupling_taken_at": "v_Hf(-1)", "Sommerfeld_factor_at_300_K": 21.0, "coefficient_at_300_K_cm³_per_s": 1.5e-06, "cross_section_cm²": {"150 K": 4.3e-13, "450 K": 1.8e-13}, "its_activation_energy_near_300_K_eV": -0.02}}, "agreement_between_methods": {"the_level_lies": {"in the gap's lower half": "HSE06, DD-r²SCAN, HISS and r²SCAN"}, "the_lower_barrier_on_the_curves_is": {"the hole's": "HSE06, DD-r²SCAN, HISS and r²SCAN"}, "the_electron's_capture_is": {"inverted": "HSE06, DD-r²SCAN, HISS and r²SCAN"}, "the_hole's_capture_is": {"inverted": "HSE06, DD-r²SCAN, HISS and r²SCAN"}, "range_of_λ_among_the_hybrids_as_percent_of_its_mean": 9}, "atoms_in_HSE06": {"orbital_that_takes_the_carrier": "By Löwdin's projections at x = 0.5 and one k-point, which can make like atoms differ, it has 58% on O1 (mostly p) and 26% on O2 (mostly p), and 1% on the half of the atoms that is furthest from the defect.", "bonds_and_near_distances_that_change_most_Å_from_-1_to_-2": ["Hf1–O1 2.403 → 2.115", "O2–Hf1 3.055 → 2.782", "O5–O2 3.271 → 3.503", "O2–O9 3.103 → 3.325", "O1–O9 2.996 → 3.213", "Hf4–O2 2.395 → 2.234", "O2–O1 1.308 → 1.452", "O2–Hf3 2.263 → 2.121", "O12–Hf3 2.091 → 2.184"], "shortest_distances_between_a_vacancy's_neighbours_Å": ["O–O 1.31 → 1.45 (2.72 in the perfect crystal)", "O–O 2.70 → 2.69 (2.52 in the perfect crystal)", "O–O 2.70 → 2.72 (2.54 in the perfect crystal)", "O–O 2.68 → 2.79 (2.52 in the perfect crystal)", "O–O 2.76 → 2.76 (2.54 in the perfect crystal)", "O–O 2.86 → 2.87 (2.65 in the perfect crystal)"], "columns": "atom | place at x = 0, in Å from the defect's middle | move to x = 1, in Å | moments at x = 0 and 1, in μB | Bader charges likewise", "nearest_atoms": ["O1 | 0.41 0.39 -0.21 | -0.13 0.02 -0.18 | 0.58 0.00 | -0.29 -0.66", "O2 | 1.67 0.05 -0.24 | 0.04 0.14 -0.19 | 0.33 0.00 | -0.53 -0.80", "O3 | -1.32 2.69 -0.78 | -0.02 0.06 0.00 | 0.00 0.00 | -1.41 -1.41", "O4 | -1.30 -2.07 1.76 | 0.00 0.00 0.00 | 0.00 0.00 | -1.32 -1.32", "Hf1 | -0.03 1.67 -2.20 | 0.04 -0.05 0.09 | 0.01 0.00 | 2.75 2.76", "Hf2 | -2.54 1.68 0.58 | 0.03 0.00 -0.01 | 0.00 0.00 | 2.74 2.75", "O5 | 1.53 -2.49 1.82 | 0.00 0.00 0.00 | 0.00 0.00 | -1.34 -1.34", "O6 | 1.46 -2.53 -0.94 | -0.01 -0.02 0.01 | 0.01 0.00 | -1.35 -1.35", "O7 | -1.47 -2.16 -0.93 | -0.03 -0.03 -0.01 | 0.00 0.00 | -1.33 -1.33", "O8 | 1.30 2.62 -0.82 | -0.01 0.11 0.00 | 0.02 0.00 | -1.40 -1.39", "O9 | 0.77 -0.07 2.73 | -0.01 -0.01 0.02 | 0.00 0.00 | -1.30 -1.30", "O10 | -3.15 -0.03 -0.26 | 0.00 0.00 0.00 | 0.00 0.00 | -1.39 -1.39", "O11 | 0.81 -0.05 -2.85 | 0.03 0.02 -0.11 | 0.00 0.00 | -1.37 -1.37", "Hf3 | 2.92 1.76 0.53 | -0.07 -0.05 -0.05 | 0.02 0.00 | 2.76 2.77", "Hf4 | 2.49 -1.15 -2.15 | -0.04 0.04 0.05 | 0.00 0.00 | 2.77 2.78", "O12 | 4.08 3.03 1.72 | -0.01 0.00 0.00 | 0.01 0.00 | -1.39 -1.40"]}, "curves_in_HSE06": {"columns": "x | Q in u½Å | the cell's energy in eV above its own minimum, of v_Hf(-1) | of v_Hf(-2). Brackets mark a point that the curve leaves out, as one charge's electrons are changing their state there or before it, and a dash one that wasn't obtained.", "points": ["-1.43 | -4.25 | 2.595 | 6.885", "-1.05 | -3.11 | 1.399 | 5.063", "-0.69 | -2.04 | 0.601 | 3.540", "-0.33 | -0.99 | 0.142 | 2.278", "0.00 | 0.00 | 0.000 | 1.316", "0.25 | 0.74 | 0.079 | 0.756", "0.50 | 1.49 | 0.313 | 0.344", "0.75 | 2.23 | 0.692 | 0.088", "1.00 | 2.98 | (1.162) | 0.000", "1.32 | 3.92 | (1.534) | 0.152", "1.62 | 4.84 | – | 0.616", "1.93 | 5.74 | – | 1.418", "2.23 | 6.65 | – | 2.618"]}, "host_crystal": {"primitive_cell_Å": ["0.0000 5.0301 0.0000", "0.0000 0.0000 5.0588", "5.2461 0.0000 0.0000"], "supercell_matrix": [[-2, 1, -1], [1, -2, -1], [-1, -2, 1]], "nearest_image_Å": 12.4, "means_over_directions_in_r²SCAN": {"optical_permittivity": 4.71, "static_permittivity": 21.6, "mean_longitudinal_optical_phonon_meV": 81}, "masses_of_one_band_and_valley_in_HSE06": {"electron": {"density_of_states": 1.9, "harmonic_mean": 1.8}, "hole": {"density_of_states": 3.5, "harmonic_mean": 1.9}}}, "notes_on_the_results": {"notes_with_values_in_HSE06_unless_they_name_another_method": ["In HSE06 the carrier changes its orbital on the defect between the minima. The curves keep to one orbital, so barriers beyond that change are less sure."]}, "run_times": ["HSE06 relaxation and search for lower electronic states in our DFT code, 3 runs (143 atoms): 30 to 33 s each on one H200.", "HSE06 in our DFT code: both charges' relaxations, the points of both curves, and the searches for lower electronic states (143 atoms): 227 s on one H200.", "HSE06 relaxation of the perfect supercell, and band edges in the primitive cell, in our DFT code (144 atoms): 20 s on one H200.", "HSE06 electron–phonon couplings with the band edges in our DFT code (143 atoms): 196 s on one H200.", "DD-r²SCAN in our DFT code: both charges' relaxations, the points of both curves, and the searches for lower electronic states (143 atoms): 291 s on one H200.", "DD-r²SCAN relaxation of the perfect supercell, and band edges in the primitive cell, in our DFT code (144 atoms): 23 s on one H200.", "HISS in our DFT code: both charges' relaxations, the points of both curves, and the searches for lower electronic states (143 atoms): 286 s on one H200.", "HISS relaxation of the perfect supercell, and band edges in the primitive cell, in our DFT code (144 atoms): 46 s on one H200.", "r²SCAN in our DFT code: both charges' relaxations, the points of both curves, and the searches for lower electronic states (143 atoms): 1,741 s on 32 vCPUs (Intel Xeon).", "r²SCAN relaxation of the perfect supercell, and band edges in the primitive cell, in our DFT code (144 atoms): 34 s on 32 vCPUs (AMD EPYC)."]}